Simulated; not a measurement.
{"formula": "Ba2ScZn3Sn4", "space_group": "P-4m2", "property": "Bader charges", "method": {"name": "r²SCAN, with Bader's analysis of the density", "program": "our DFT code", "known_error": "In our tests on over 100 crystals, our DFT code's and VASP's mean charges of an element differed by 0.01 e in the median, and by about 0.3 e at most, in perchlorates, where our DFT code's match a calculation with all the electrons."}, "notes": ["Sites are numbered by element in the order of the structure's list, and are given only where an element's atoms differ by 0.05 e or more.", "A Bader charge is not an oxidation state: in a salt it's usually smaller, and in an alloy it also counts how the atoms share the space.", "Our own script averages the atoms' charges, and gives any maximum of the density on a bond between two like atoms of a non-metal or metalloid to those atoms.", "Electrons between the atoms, as in an electride, count as an atom's unless the density has a maximum there.", "The values leave out spin–orbit coupling."], "structure": {"cell": {"a": 4.811, "c": 11.621}, "sites": [["Ba", "2g", 0, 0.5, 0.2633], ["Sc", "1a", 0, 0, 0], ["Zn", "1b", 0.5, 0.5, 0], ["Zn", "2g", 0, 0.5, 0.6249], ["Sn", "1c", 0.5, 0.5, 0.5], ["Sn", "1d", 0, 0, 0.5], ["Sn", "2g", 0, 0.5, 0.8615]], "relaxed_in": "r²SCAN", "starting_structure": "a calculated one from the Alexandria database"}, "values": {"mean_charges_e": {"Ba": 1.24, "Sc": 1.43, "Zn": -0.13, "Sn": -0.88}, "charges_of_unlike_sites_e": {"Sn1": -0.44, "Sn2": -0.45, "Sn3": -1.31}, "mean_basin_volumes_Å3": {"Ba": 28.3, "Sc": 14.3, "Zn": 20.5, "Sn": 34.1}}, "ground_state": {"method": "r²SCAN", "program": "our DFT code", "energy_above_hull_meV_per_atom": 37, "magnetic_order": "none"}, "run_times": {"this_property": ["Our DFT code, r²SCAN single point with Bader charges (10 atoms, 300 k-points): 45 s on 4 vCPUs (AMD EPYC)."]}}